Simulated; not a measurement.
{"formula": "Sr2CaO3", "space_group": "P-3m1", "property": "surface energy and band edges", "of": {"face": "(1 0 -1 1)", "terminations": ["half a plane of Sr, with O at 0.47 Å and Sr at 0.93 Å beneath it as cut", "half a plane of Sr, with O at 0.47 Å and Ca at 0.99 Å beneath it as cut"]}, "method": {"name": "r²SCAN on a slab, with HSE06 for the band edges that are marked so", "program": "dft", "known_error": "In our tests on ten faces, ionisation energies were on average 0.4 eV off in HSE06 and 0.8 in r²SCAN, and up to 1.1 and 1.7 too low (MgO), and seven faces' affinities 0.3 and 0.4 eV off on average, and up to 0.9 and 1.2; the surface energy is untested."}, "notes": ["The band edges are the crystal's own, and leave out the face's states in the gap, which either side may hold.", "The cut leaves half of one plane on each side, and a face that ends in a whole plane can have very different values.", "The cut breaks 15.1 Sr–O (2.55 Å) and 6.1 Ca–O (2.46 Å) bonds per nm², for the two new faces together.", "The slab's two sides differ, so its energy and stress are their means, and any pair of numbers is in the order of the terminations.", "The slab is bare and stoichiometric. A learned potential (PET-OMat) chose its cut and starting positions, from which r²SCAN relaxed it, with its middle held. A reconstruction may have been missed.", "The remaining notes are on the crystal's structure and ground state.", "The gap in r²SCAN is typically 20 to 30% too narrow, by our tests."], "caution": "Some of these results are doubtful; see the notes after them.", "structure": {"cell": {"a": 3.561, "c": 8.746}, "sites": [["Sr", "2d", "1/3", "2/3", 0.327], ["Ca", "1a", 0, 0, 0], ["O", "1b", 0, 0, 0.5], ["O", "2d", "1/3", "2/3", 0.8459]], "relaxed_in": "r²SCAN", "starting_structure": "a calculated one from the Open Quantum Materials Database", "slab": {"atoms": 84, "thickness_A": 20.4, "surface_cell": {"a": 7.12, "b": 9.44, "gamma": 79.1}}}, "values": {"mean_surface_energy_J_per_m2": 0.98, "ionisation_energy_eV": [3.45, 3.47], "electron_affinity_eV": [-0.4, -0.37], "ionisation_energy_hse06_eV": [4.05, 4.07], "electron_affinity_hse06_eV": [-0.82, -0.8], "filled_surface_states_above_valence_top_eV": 0.17, "empty_surface_states_below_conduction_bottom_eV": 1.19, "mean_tensile_surface_stress_averaged_over_directions_N_per_m": 0.9, "outer_atoms_move_out_from_slab_middle_A": [{"Sr": 0.11}, {"Sr": 0.1}]}, "ground_state": {"method": "r²SCAN", "program": "dft", "energy_above_hull_meV_per_atom": 25, "magnetic_order": "none"}, "notes_on_the_results": {"notes": ["The lowest of the face's empty states lies only 0.79 eV under the lower of the two vacuum levels. If it's on that side, it may reach well outside the face.", "Another cut of this face gives 1.03 J/m²."]}, "run_times": {"this_property": ["The learned potential PET-OMat, first guess at the structure, which DFT may not use (6 atoms): 15 s on 4 vCPUs (AMD EPYC).", "The learned potential PET-OMat, screening and relaxations of candidate slabs, 3 runs (at most 128 atoms): from 31 s (1 face) to 5.7 min (14 faces) on 16 vCPUs, summing to 8.0 min.", "r²SCAN relaxation in a fixed cell, 8 runs (cell with vacuum): from 17 s (30 atoms, 10 k-points, 4 steps) to 77 s (90 atoms, 4 k-points, 5 steps) on 16 vCPUs (AMD EPYC), summing to 6.1 min.", "r²SCAN single point, 5 runs: from 8 s (6 atoms, 120 k-points) to 34 s (30 atoms, 12 k-points, cell with vacuum) on 4 vCPUs (AMD EPYC), summing to 94 s.", "r²SCAN single point, 11 runs (cell with vacuum): from 20 s (42 atoms, 12 k-points) to 92 s (84 atoms, 9 k-points) on 16 vCPUs (AMD EPYC), summing to 8.0 min.", "r²SCAN single point with band energies, 4 runs (cell with vacuum): from 36 s (42 atoms, 12 k-points, bands at 23 k-points) to 2.8 min (84 atoms, 9 k-points, bands at 17 k-points) on 16 vCPUs (AMD EPYC), summing to 6.5 min.", "r²SCAN single point with band energies, 2 runs (6 atoms, bands at 1 k-point): 5 s (81 k-points) and 5 s (72 k-points) on 4 vCPUs (AMD EPYC).", "HSE06 single point with band energies (6 atoms, 81 k-points, bands at 1 k-point): 8 s on 16 vCPUs (AMD EPYC).", "HSE06 single point, 4 runs (cell with vacuum): from 5.0 min (30 atoms, 8 k-points) to 91 min (60 atoms, 4 k-points) on 16 vCPUs (AMD EPYC), summing to 3.0 h.", "Together these used 56 vCPU-hours.", "These runs were for 4 cuts of its faces together."]}}